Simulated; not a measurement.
{"formula": "EuCo8P5", "space_group": "Pmmn", "property": "magnetic ground state among collinear orders", "method": {"name": "r²SCAN", "program": "dft", "known_error": "On metals of V to Ni other than oxides and halides in our tests, it told rightly whether a magnet has a net moment or is an antiferromagnet in 82 of 96, made strong magnets' net moments 14% too large on average, and gave moments to 13 of 22 that have no magnetic order. Its competing phases and elements may have used any of our builds. Put on one zero, their energies agreed within 0.13 meV per atom in nine of ten, but about one magnetic run in fifty ended in another state."}, "notes": ["The moments are spins alone, and a site's is that within a sphere whose radius is about 0.4 of its atom's shortest bond.", "A label such as Co1 counts that element's sites, in the structure's order.", "The polarisation is averaged over about 0.1 eV.", "Moments that are too large can reverse the polarisation's sign, as they do in iron.", "Eu's filled 4f levels lie too high, and can add states of one spin at the Fermi level, so the polarisation may be far too large.", "r²SCAN puts Eu's filled 4f levels too high, which narrows the gap of a compound of divalent Eu or closes it, and its volume can be 5% too small. It also binds trivalent Eu too weakly, by about 0.6 eV for each Eu atom beyond its usual error, in our test against measurement. r²SCAN puts the magnetic metals Cr, Fe and Co too low in energy beside many of their compounds, so one that has been made can seem unstable, most of all where that element is among its competing phases.", "In our tests r²SCAN made most magnetic metals' net moments too large, a few by over half. A weak moment can be several times too large, and even a large one may not be real."], "caution": "Some of these results are doubtful; see the notes after them.", "values": {"magnetic_order": "ferromagnetic", "kind_of_order_is_decided_in_this_method": false, "net_moment_μB_per_formula_unit": 11.65, "magnetisation_T": 0.8, "site_moments_μB": {"Eu": 6.68, "Co1": 0.59, "Co2": 0.36, "Co3": 0.68, "Co4": 0.2, "Co5": 1.32}, "spin_polarisation_at_fermi_level_percent": 35, "list_of_orders": [{"order": "parallel spins", "energy_meV_per_magnetic_atom": 0}, {"order": "spins opposed in none of the Co1–Co3 pairs at 2.56 Å, none of the Co3–Co3 pairs at 2.70 Å, all of the Co2–Co3 pairs at 4.16 Å and none of the Co1–Eu pairs at 3.03 Å", "energy_meV_per_magnetic_atom": 5.3}, {"order": "spins opposed in none of the Co1–Co3 pairs at 2.56 Å, none of the Co3–Co3 pairs at 2.70 Å, all of the Co2–Co3 pairs at 4.16 Å and all of the Co1–Eu pairs at 3.03 Å", "energy_meV_per_magnetic_atom": 15.9}, {"order": "spins opposed in all of the Co1–Co3 pairs at 2.56 Å, half of the Co3–Co3 pairs at 2.70 Å, all of the Co2–Co3 pairs at 4.16 Å and none of the Co1–Eu pairs at 3.03 Å (0.2 to 1.3 μB on Co)", "energy_meV_per_magnetic_atom": 33}]}, "structure": {"origin_choice": 2, "cell": {"a": 3.541, "b": 10.408, "c": 9.163}, "sites": [["Eu", "2a", 0.25, 0.25, 0.1751], ["Co", "2a", 0.25, 0.25, 0.844], ["Co", "2b", 0.25, 0.75, 0.5418], ["Co", "4e", 0.25, 0.0073, 0.8892], ["Co", "4e", 0.25, 0.0803, 0.482], ["Co", "4e", 0.25, 0.6026, 0.3023], ["P", "2a", 0.25, 0.25, 0.6108], ["P", "4e", 0.25, 0.563, 0.6626], ["P", "4e", 0.25, 0.6314, 0.0637]], "relaxed_in": "r²SCAN", "starting_structure": "a calculated one from the Materials Project"}, "ground_state": {"method": "r²SCAN", "program": "dft", "energy_above_hull_meV_per_atom": 4}, "notes_on_the_results": {"notes": ["By their coarse meshes of k-points, the list's energies can be several meV off.", "The magnetic order is undecided, since the lowest states are too close to rank with confidence. One of them has opposed spins and no net moment, and the values are for another.", "This is the lowest state found from 47 collinear starts. The list's distances and energies, per magnetic atom, are from rougher runs with fewer k-points, on the structure relaxed from parallel spins. With the two compared states relaxed and with the full k-points, the best other state lies 2.5 meV per magnetic atom higher. The list leaves out further states, from +19.0 up. The atoms that count as magnetic here are all of the Eu and 5/8 of the Co."]}}